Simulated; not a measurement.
{"formula": "Ti4ZnSn", "space_group": "C2/m", "property": "electric field gradients and quadrupole couplings", "method": {"name": "r²SCAN", "program": "dft", "known_error": "In our tests on 74 crystals, none a known magnet or with a U, 83 quadrupole couplings lay typically 10% from the measured ones, but small ones can be far off, and in four salts with nearly degenerate d orbitals Fe's Mössbauer splittings were mostly 1.6 to 3 times too large."}, "notes": ["The gradients are for atoms at rest. Vzz is the tensor's principal value of largest size. A coupling is the size of eQVzz/h, for the isotope's tabulated quadrupole moment Q (Stone, IAEA, INDC(NDS)-0833, 2021). A site's number counts its element's sites in the structure's order.", "Spin–orbit coupling is left out, which can move the gradients at and beside Sn. In our tests it moved some heavy elements' by next to nothing, and Bi's in Bi₂Se₃ by over half.", "The gradients are those of the magnetic state, whose order, uneven filling of the orbitals or slight distortion can give a site a gradient or an asymmetry that the structure's symmetry forbids. Where it makes a site's atoms differ, the largest is given. An NQR line leaves out the hyperfine field of that order, which would split it."], "caution": "Some of these results are doubtful; see the notes after them.", "values": {"sites": {"Ti1": {"Vzz_1e21_V_per_m2": -2.18, "asymmetry": 0.11, "isotope": "49Ti", "quadrupole_coupling_size_MHz": 13.0, "highest_NQR_line_MHz": 2.78}, "Ti2": {"Vzz_1e21_V_per_m2": -0.8, "asymmetry": 0.9, "isotope": "49Ti", "quadrupole_coupling_size_MHz": 4.77, "highest_NQR_line_MHz": 0.932}, "Zn": {"Vzz_1e21_V_per_m2": 7.24, "asymmetry": 0.17, "Vzz_axis": "along c", "isotope": "67Zn", "quadrupole_coupling_size_MHz": 21.4, "highest_NQR_line_MHz": 6.38}, "Sn": {"Vzz_1e21_V_per_m2": -4.11, "asymmetry": 0.46}}}, "structure": {"cell": {"a": 9.932, "b": 3.508, "c": 6.224, "beta": 107.67}, "sites": [["Ti", "4i", 0.3278, 0, 0.6795], ["Ti", "4i", 0.3359, 0, 0.1523], ["Zn", "2a", 0, 0, 0], ["Sn", "2c", 0, 0, 0.5]], "relaxed_in": "r²SCAN", "starting_structure": "a calculated one from the Alexandria database"}, "ground_state": {"method": "r²SCAN", "program": "dft", "energy_above_hull_meV_per_atom": 62, "magnetic_order": "antiferromagnetic", "kind_of_order_is_decided_in_this_method": false}, "notes_on_the_results": {"notes": ["At Ti1, Ti2 and Sn, a coarser mesh of k-points may change the gradient by up to a quarter, or by 0.04 × 10²¹ V/m² where it is small.", "Where the asymmetry is near 1, Vzz's sign and axis say little.", "The remaining notes are on the crystal's structure and ground state.", "The magnetic order is undecided, since the lowest states are too close to rank with confidence. Only some starts reach its moments, and DFT often gives such a metal moments that the real one lacks, so this one's may not be real."]}, "run_times": {"this_property": ["r²SCAN single point with electric field gradients, 2 runs (6 atoms, spin-polarised): 3.1 min (1,944 k-points) and 4.0 min (4,032 k-points) on 16 vCPUs."]}}